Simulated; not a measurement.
{"formula": "IrAs2.25Sb0.75", "space_group": "Im-3", "property": "random alloy", "of": {"alloy": "Ir(As1-xSbx)3", "x": 0.25}, "method": {"name": "r²SCAN on a special quasirandom cell of 96 atoms, at 0 K and without the entropy of mixing; the gap is HSE06's without spin–orbit coupling, self-consistent on one k-point, plus what a dense mesh adds in the end members, and with degenerate band edges averaged", "program": "The DFT code, and icet 4.0 for the arrangement", "known_error": "In our tests on nine compounds of Pd, Pt or Ir without moments, none an oxide, fluoride or chloride, HSE06 missed the measured gap by 0.3 eV on average, either way; in 15 alloys, mostly of tetrahedral semiconductors, its bowing was 0.2 eV off on average."}, "notes": ["A point with no name holds a band edge of an end member, and in the alloy may lie on a valley's slope.", "The distances are means over each shared site's 4 nearest atoms.", "Coordinates of k are in the reciprocal axes of the conventional cell."], "values": {"band_gap_eV": 0.57, "band_gap_with_spin_orbit_eV": null, "gap_type": "direct", "valence_top_at": "Γ", "conduction_bottom_at": "Γ", "gaps_to_the_conduction_edge_at_other_points_eV": {"P": 0.7, "near k = (0.23, 0.21, 0)": 0.75}, "bowing_at_this_x_eV": 1.07, "end_members_gaps_in_this_structure_eV": {"IrAs3": 0.76, "IrSb3": 0.68}, "mixing_energy_meV_per_atom": 49.0, "interaction_parameter_eV_per_shared_site": 0.349, "formation_energy_eV_per_atom": -0.423, "density_g_per_cm3": 9.03, "volume_Å3_per_atom": 20.79, "volume_above_vegards_law_percent": 0.4, "mean_nearest_neighbour_distances_Å": {"Ir–As": 2.48, "Ir–Sb": 2.57, "As–As": 2.59, "As–Sb": 2.68, "Sb–Sb": 2.77}}, "structure": {"cell": {"a": 8.73}, "sites": [["Ir", "8c", 0.25, 0.25, 0.25], [{"As": 0.75, "Sb": 0.25}, "24g", 0, 0.1474, 0.3456]], "relaxed_in": "r²SCAN", "starting_structure": "one between the relaxed IrAs3 and IrSb3, both begun in the structure of IrAs3, which is a measured one from the Crystallography Open Database"}, "ground_state": {"method": "r²SCAN", "program": "dft", "energy_above_hull_meV_per_atom": 49}, "notes_on_the_results": {"notes": ["The gap with spin–orbit coupling has no value, since an end member's gap in r²SCAN is too narrow for the coupling's change to be told. Taken as it stands, the coupling's change of 0.02 eV would give 0.59 eV.", "The structure is the supercell's average, in IrAs3's symmetry, and the atoms lie up to 0.16 Å from its sites. A learned potential took the relaxation's first steps, and DFT finished it.", "The formation energy is relative to fcc Ir, black As (not its usual form) and rhombohedral Sb."]}, "run_times": {"this_property": ["r²SCAN single point, 6 runs (16 atoms): from 6 s (32 k-points, light settings) to 23 s (5×5×5 k-mesh) on 4 vCPUs, summing to 80 s.", "r²SCAN relaxation (16 atoms, 4×4×4 k-mesh, 5 steps): 26 s on 4 vCPUs (Intel Xeon).", "r²SCAN single point with band energies (16 atoms, 5×5×5 k-mesh, bands at 35 k-points): 6 s on 16 vCPUs (AMD EPYC).", "r²SCAN single point with band energies, 2 runs (16 atoms, 5×5×5 k-mesh, bands at 2 k-points): 16 to 18 s each on 4 vCPUs (Intel Xeon).", "r²SCAN+SOC single point with band energies, 2 runs (16 atoms, 32 k-points): 11 s (with a search for the band edges over many further k-points) and 17 s (bands at 7 k-points) on 16 vCPUs (AMD EPYC).", "The learned potential PET-MAD, first guess at the structure, which DFT may not use (16 atoms): 10 s on 4 vCPUs (AMD EPYC).", "r²SCAN single point, 7 runs (16 atoms): from 6 s (3×3×3 k-mesh, light settings) to 24 s (48 k-points) on 4 vCPUs (AMD EPYC), summing to 1.8 min.", "r²SCAN relaxation, 2 runs: 6 s (16 atoms, 4×4×4 k-mesh, 5 steps) and 2.2 min (96 atoms, 2×2×2 k-mesh, 4 steps) on 16 vCPUs (AMD EPYC).", "r²SCAN single point with band energies, 5 runs (16 atoms): from 11 s (4×4×4 k-mesh, bands at 2 k-points) to 25 s (4×4×4 k-mesh, bands at 23 k-points) on 4 vCPUs (AMD EPYC), summing to 73 s.", "r²SCAN single point with band energies (96 atoms, 1 k-point, bands at 14 k-points): 2.8 min on 16 vCPUs (AMD EPYC).", "The learned potential PET-MAD, relaxations of the shaken end members, with the choice of their supercell (96 atoms): 33 s on 4 vCPUs (AMD EPYC).", "HSE06 single point with band energies, 4 runs (16 atoms, bands at 3 k-points): from 32 s (32 k-points) to 46 s (6 k-points) on 16 vCPUs (AMD EPYC), summing to 2.5 min.", "icet and the learned potential PET-MAD, search for a special quasirandom structure, and its relaxation to start DFT from (96 atoms): 50 s on 4 vCPUs (AMD EPYC).", "r²SCAN+SOC single point with band energies, 2 runs (16 atoms, 6 k-points, bands at 3 k-points): 30 to 32 s each on 4 vCPUs (AMD EPYC).", "HSE06 single point with unfolded bands (96 atoms, 1 k-point, bands at 3 k-points): 46 min on 32 vCPUs (AMD EPYC).", "Together these used 27 vCPU-hours.", "Of these, the runs added for a random alloy's supercell (methods run: r²SCAN, a learned potential, HSE06, r²SCAN+SOC) used 27 vCPU-hours.", "A calculation may also rest on runs that weren't added for it.", "Its runs, timed or not, include those on its pure end members."]}}